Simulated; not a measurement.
{"formula": "SrBi5O9", "space_group": "P1", "property": "electric field gradients and quadrupole couplings", "method": {"name": "r²SCAN+rVV10", "program": "dft", "known_error": "In our tests on 74 crystals, 83 quadrupole couplings of various elements lay typically 10% from the measured ones, and within 25% four times in five, though small ones can be far off."}, "notes": ["The gradients are for atoms at rest. Vzz is the tensor's principal value of largest size. A coupling is the size of eQVzz/h, for the isotope's tabulated quadrupole moment Q (Stone, IAEA, INDC(NDS)-0833, 2021, and for Bi arXiv:2503.19488). A site's number counts its element's sites in the structure's order. The gradients are calculated with harder PAW data than usual, which can change the gradients at elements other than Bi by about a tenth.", "Spin–orbit coupling is left out, which can move the gradients at and beside Bi. In our tests it moved some heavy elements' by next to nothing, and Bi's in Bi₂Se₃ by over half."], "caution": "Some of these results are doubtful; see the notes after them.", "values": {"sites": {"Sr": {"Vzz_1e21_V_per_m2": 4.87, "asymmetry": 0.54, "isotope": "87Sr", "quadrupole_coupling_size_MHz": 35.9, "highest_NQR_line_MHz": 5.84}, "Bi1": {"Vzz_1e21_V_per_m2": -60.5, "asymmetry": 0.36, "Vzz_axis": "at 37° to its shortest bond (to O)", "isotope": "209Bi", "quadrupole_coupling_size_MHz": 618, "highest_NQR_line_MHz": 102}, "Bi2": {"Vzz_1e21_V_per_m2": -50.9, "asymmetry": 0.51, "Vzz_axis": "at 30° to its shortest bond (to O)", "isotope": "209Bi", "quadrupole_coupling_size_MHz": 519, "highest_NQR_line_MHz": 84.7}, "Bi3": {"Vzz_1e21_V_per_m2": -18.1, "asymmetry": 0.76, "Vzz_axis": "at 55° to its shortest bond (to O)", "isotope": "209Bi", "quadrupole_coupling_size_MHz": 185, "highest_NQR_line_MHz": 29.3}, "Bi4": {"Vzz_1e21_V_per_m2": -25.1, "asymmetry": 0.65, "Vzz_axis": "towards a neighbouring O", "isotope": "209Bi", "quadrupole_coupling_size_MHz": 256, "highest_NQR_line_MHz": 41.2}, "Bi5": {"Vzz_1e21_V_per_m2": -38.2, "asymmetry": 0.51, "Vzz_axis": "at 60° to its shortest bond (to O)", "isotope": "209Bi", "quadrupole_coupling_size_MHz": 390, "highest_NQR_line_MHz": 63.5}, "O1": {"Vzz_1e21_V_per_m2": 6.41, "asymmetry": 0.86, "isotope": "17O", "quadrupole_coupling_size_MHz": 3.97, "highest_NQR_line_MHz": 1.07}, "O2": {"Vzz_1e21_V_per_m2": 7.38, "asymmetry": 0.62, "isotope": "17O", "quadrupole_coupling_size_MHz": 4.57, "highest_NQR_line_MHz": 1.29}, "O3": {"Vzz_1e21_V_per_m2": 13.9, "asymmetry": 0.34, "isotope": "17O", "quadrupole_coupling_size_MHz": 8.58, "highest_NQR_line_MHz": 2.52}, "O4": {"Vzz_1e21_V_per_m2": 7.03, "asymmetry": 0.57, "isotope": "17O", "quadrupole_coupling_size_MHz": 4.35, "highest_NQR_line_MHz": 1.24}, "O5": {"Vzz_1e21_V_per_m2": 9.21, "asymmetry": 0.33, "isotope": "17O", "quadrupole_coupling_size_MHz": 5.7, "highest_NQR_line_MHz": 1.68}, "O6": {"Vzz_1e21_V_per_m2": 10.0, "asymmetry": 0.05, "isotope": "17O", "quadrupole_coupling_size_MHz": 6.19, "highest_NQR_line_MHz": 1.86}, "O7": {"Vzz_1e21_V_per_m2": -3.67, "asymmetry": 0.92, "isotope": "17O", "quadrupole_coupling_size_MHz": 2.27, "highest_NQR_line_MHz": 0.608}, "O8": {"Vzz_1e21_V_per_m2": -5.83, "asymmetry": 0.6, "isotope": "17O", "quadrupole_coupling_size_MHz": 3.61, "highest_NQR_line_MHz": 1.02}, "O9": {"Vzz_1e21_V_per_m2": 10.0, "asymmetry": 0.84, "isotope": "17O", "quadrupole_coupling_size_MHz": 6.22, "highest_NQR_line_MHz": 1.69}}}, "structure": {"cell": {"a": 4.01, "b": 6.848, "c": 10.253, "alpha": 68.67, "beta": 79.32, "gamma": 89.12}, "sites": [["Sr", "1a", 0, 0, 0], ["Bi", "1a", 0.2619, 0.561, 0.6375], ["Bi", "1a", 0.3793, 0.0172, 0.3161], ["Bi", "1a", 0.5051, 0.5062, 0.9607], ["Bi", "1a", 0.6658, 1.0379, 0.6505], ["Bi", "1a", 1.0003, 0.5045, 0.3151], ["O", "1a", 0.0708, 0.5998, 0.0886], ["O", "1a", 0.1377, 0.3935, 0.8586], ["O", "1a", 0.1962, 1.0276, 0.5853], ["O", "1a", 0.4422, 0.1608, 0.0956], ["O", "1a", 0.7286, 0.7825, 0.2795], ["O", "1a", 0.5698, 0.9602, 0.8663], ["O", "1a", 0.6504, 0.6882, 0.7029], ["O", "1a", 0.6802, 0.3831, 0.5758], ["O", "1a", 0.7623, 0.2184, 0.3268]], "relaxed_in": "r²SCAN+rVV10", "starting_structure": "a calculated one from the Alexandria database"}, "ground_state": {"method": "r²SCAN+rVV10", "program": "dft", "energy_above_hull_meV_per_atom": 105, "magnetic_order": "none"}, "notes_on_the_results": {"notes": ["By Löwdin's projections, Bi1's p orbital along the axis of Vzz holds 0.71 electrons, and the two across it 0.54 each on average; Bi2's p orbital along the axis of Vzz holds 0.68 electrons, and the two across it 0.55 each on average; Bi5's p orbital along the axis of Vzz holds 0.69 electrons, and the two across it 0.56 each on average. These counts move charge from anions to cations, so they compare only between sites with like neighbours, and to about 0.03 electron. In our tests an imbalance of under 0.2 electron followed the gradient poorly.", "At Sr, O1, O2, O3, O4, O5, O6, O7, O8 and O9, a coarser mesh of k-points may change the gradient by up to a quarter, or by 0.04 × 10²¹ V/m² where it is small.", "Where the asymmetry is near 1, Vzz's sign and axis say little.", "The remaining notes are on the crystal's structure and ground state.", "The crystal's relaxation moved far from the starting structure.", "The crystal's strongest bonds, judged by their lengths, formed layers before its relaxation, and now form a three-dimensional network.", "Started from a learned potential's guess instead, DFT relaxes the crystal into another form, with space group P1 and 16.81 Å³ per atom, which is 23 meV per atom lower, and which the energy above the hull doesn't count.", "Another structure of this formula, one from the Materials Project in space group P1 too but with its atoms arranged differently, lies 10 meV per atom below the crystal.", "The ground state's Fermi level lies about 0.9 eV above a gap of about 0.4 eV, with 1 electron between them for every 15 atoms."]}, "run_times": {"this_property": ["r²SCAN+rVV10 single point with electric field gradients, 2 runs (15 atoms, 800 eV cutoff): 2.1 min (400 k-points) and 3.1 min (768 k-points) on 16 vCPUs (AMD EPYC).", "r²SCAN+rVV10 single point (15 atoms, 400 k-points): 56 s on 16 vCPUs (AMD EPYC).", "Together these used 98 vCPU-minutes."]}}